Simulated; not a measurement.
{"formula": "YInF6", "space_group": "Fm-3m", "property": "point defect", "of": {"defect": "interstitial F"}, "method": {"name": "r²SCAN supercell at one k-point, searched from several starting structures in PBEsol, relaxed in VASP, given its energies by single points in our DFT code, corrected for its size, and set against HSE06's band edges", "program": "VASP 6.6.1 for the supercells' structures, with our DFT code for their energies, our DFT code for the band edges and the permittivity, and pydefect 0.10.1 for the correction", "known_error": "This sort of defect wasn't checked systematically, but donors' levels deeper than 0.1 eV were 0.4 eV from measured ones on average, and anion vacancies' 0.6 eV; formation energies were 0.5 eV off for Schottky and Frenkel pairs, nearly all in halides, and a like calculation of neutral oxygen vacancies was 0.8 eV off. All those tests but the oxygen vacancies' had VASP's energies for the supercells, and not our DFT code's. The cells weren't relaxed again in our DFT code, which would usually change the energies only slightly. A capture's relaxation and emission peak are more sensitive to that."}, "notes": ["Charges from +1 to −1 were calculated, in a supercell of 48 atoms whose images lie 10.4 Å apart. There, at one mean-value k-point, away from Γ, VASP relaxed nine defect structures with PBEsol, and then, with r²SCAN, the best at each charge that the defect held. A relaxation stops, often at its first step in the second functional, once it is predicted to gain under 4 meV more in the first or 8 meV in the second, and that gain is counted. One that runs out of steps may have up to 50 meV left. The size correction (after Kumagai and Oba) uses a static permittivity of 5.5.", "The remaining notes are on the crystal's structure and ground state.", "The gap of a halide in r²SCAN is typically 25 to 35% too narrow, by our tests."], "caution": "Some of these results are doubtful; see the notes after them.", "structure": {"cell": {"a": 8.488}, "sites": [["Y", "4a", 0, 0, 0], ["In", "4b", 0.5, 0.5, 0.5], ["F", "24e", 0.2558, 0, 0]], "relaxed_in": "r²SCAN", "starting_structure": "a calculated one from the Alexandria database"}, "values": {"host_band_gap_eV": 8.29, "stable_charges": [1, 0, -1], "transition_levels": [{"charges": "+1/0", "above_valence_band_eV": 1.04, "below_conduction_band_eV": 7.25}, {"charges": "0/-1", "above_valence_band_eV": 2.75, "below_conduction_band_eV": 5.54}], "formation_energy_with_fermi_level_at_valence_band_top_eV": {"+1": 0.5, "0": 1.54, "-1": 4.29}, "formation_energy_with_fermi_level_in_mid_gap_eV": 0.14, "growth_for_these_energies": {"favours_the_defect": "most", "chemical_potentials_from_elements_at_0_K_eV": {"F": -1.09}, "in_equilibrium_with": ["the phases into which the crystal would decompose, in its place", "F₂ gas at 1000 K and 1 bar"]}, "opposite_growth": {"chemical_potentials_from_elements_at_0_K_eV": {"F": -3.72}, "in_equilibrium_with": ["the phases into which the crystal would decompose, in its place", "solid InF₃ from the Materials Project", "solid InF₂ from Alexandria"], "adds_to_formation_energy_eV": 2.63}, "unpaired_electrons": {"+1": null, "0": 1, "-1": 0}, "capture_of_a_carrier": {"charge_before": 0, "captures": "electron", "zero_phonon_line_eV": 5.54, "relaxation_energy_eV": 2.77, "mean_phonon_energy_meV": 52, "huang_rhys_factor": 53.4, "classical_barrier_to_nonradiative_capture_eV": 0.7, "emission_peak_if_radiative_eV": 2.78, "emission_width_at_300_K_eV": 1.02}}, "ground_state": {"method": "r²SCAN", "program": "our DFT code", "energy_above_hull_meV_per_atom": 53, "magnetic_order": "none"}, "notes_on_the_results": {"notes": ["Aligned by the mean electrostatic potential, HSE06's valence-band top lies 1.10 eV below r²SCAN's, and its conduction-band bottom 0.31 eV above r²SCAN's, whose gap is 6.89 eV with the supercell's settings. Unless it is said below, a deep level stays put while those edges move, so its depth changes by that edge's shift.", "The formation energies and levels are from single points in our DFT code with r²SCAN, at the same k-point, on the structures that VASP relaxed: the perfect cell's and the defect's at charges of +1, 0 and −1. The elements' energies are our DFT code's too, as the chemical potentials are. The structures, the spins, the orbitals that decide which states count and the relaxation that follows a capture are VASP's. So are r²SCAN's own gap and band edges above, and the energy by which the perfect crystal traps a carrier, which therefore compares only roughly with the energies here.", "At a charge of −1, it has 1 In at 2.17 Å, 1 Y at 2.23 Å and 2 F at 2.41 to 2.60 Å, and one F atom has moved 1.2 Å away from it. At a charge of 0, with one unpaired electron and 95% of the atoms' spin on two F, it has 1 F at 1.94 Å, 1 In at 2.31 Å and 1 Y at 2.37 Å, and one F atom has moved 1.0 Å away from it. At a charge of +1, it has 2 F at 1.69 to 1.71 Å.", "These energies put the crystal 53 meV per atom above its competing phases of other formulas, so it is taken as level with them, which narrows the chemical potentials' range or fixes them. From its element at 0 K, whatever else that would form, it costs 1.09 eV less.", "At a charge of 0 the defect can capture an electron from the conduction-band bottom, which frees 5.54 eV. The atoms then move, by 5.7 amu^½ Å in mass-weighted distance, and give 2.77 eV to phonons, so the emission peaks at 2.78 eV. Of that relaxation, 0.69 eV is the correction for the cell's size, mostly for the ions' polarisation beyond it. The motion and its forces are only those within the cell. By the forces that set off that motion, the phonons' mean energy is 52 meV, and so the Huang–Rhys factor is 53. That makes the band 0.89 eV wide at half its height in the cold, and 1.02 eV at 300 K. The two states' parabolas cross 0.70 eV up, which is the classical barrier to capture without light. Any error in HSE06's gap passes into these energies. Stiff modes rule the phonons' mean energy, so the Huang–Rhys factor is a lower bound. The electron is taken from its band's edge, though by this method it first traps itself in this crystal, by 0.92 eV, which would lower the zero-phonon line by as much. In our tests in GaN, this method's emission peaks were 0.15 to 0.9 eV too low.", "At a charge of +1 at least one starting structure didn't settle, or rearranged the whole cell, and is left out. The spin isn't settled, since with two unpaired electrons the charge of +1 lies only about 0.10 eV higher than with none.", "F₂ is taken as no richer than at 1000 K and 1 bar, and all else is at 0 K. With the Fermi level less than 4.00 eV below the conduction-band bottom its energy is below zero, so it would form until it had pushed the Fermi level back. No growth is in equilibrium with so unstable a crystal. Its own atoms' chemical potentials are on average 0.05 eV higher than those that are used, and one element's may be many times that, which would shift the formation energies, but not the levels.", "The level (+1/0) lies inside r²SCAN's own valence band, and would leave the gap if it moved with that edge to HSE06's. By this method, the last hole at a charge of +1 is bound hardly more deeply, if at all, than one that traps itself in the perfect crystal, which gains 1.83 eV with its self-interaction avoided. So it may belong or pass to the host, and that charge may not be stable. Each charge's spin was chosen at a k-point that splits degenerate levels, and in PBEsol unless another came close there, so a higher one may be the true one. Only its likeliest places were calculated, so a lower one may have been missed. Only the nearest neighbours are listed, so longer bonds may be left out. HSE06 often makes so wide a gap too narrow, by a few tenths of an eV or, in the widest, by over 2 eV, so levels may lie further from one edge or both than is given, and one just inside the true gap may be missed. The edges' error also passes into the formation energies of charged states, and of those with a shallow or localised carrier."]}, "run_times": {"this_property": ["Our DFT code, r²SCAN single point (8 atoms, 4×4×4 k-mesh): 7 s on 4 vCPUs (Intel Xeon).", "Our DFT code, HSE06 single point (8 atoms, 3×3×3 k-mesh): 4 s on 16 vCPUs (AMD EPYC).", "Our DFT code, r²SCAN single point with band energies (8 atoms, 5×5×5 k-mesh, bands at 4 k-points): 8 s on 4 vCPUs (Intel Xeon).", "Our DFT code, r²SCAN DFPT Γ-point phonons, permittivity and Born charges with their ground state (8 atoms, 4×4×4 k-mesh, further k-points of its own for the field's response): 26 s on 4 vCPUs (AMD EPYC).", "pydefect, finite-size charge corrections, 12 runs: 2 to 4 s each on 4 vCPUs, summing to 30 s.", "Our DFT code, r²SCAN single point, 4 runs (1 k-point): from 10 s (49 atoms, charged cell) to 22 s (49 atoms, spin-polarised) on 4 vCPUs (Intel Xeon), summing to 64 s.", "Its runs, timed or not, include those on the perfect crystal, and any on an element, but not those behind its hull of competing phases."]}}